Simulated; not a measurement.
{"formula": "Tl2Mn2CrS6", "space_group": "C2/m", "property": "magnetocrystalline anisotropy and orbital moments", "method": {"name": "r²SCAN with spin–orbit coupling, in the projected form, by second variation, summed by tetrahedra, without the spins' canting", "program": "dft", "known_error": "On 20 ferromagnetic metals in our tests, given their measured structures and orders, it had the measured easy direction for 16 and the anisotropy constant within a factor of two for 10, but another order can reverse its sign. r²SCAN has no unique form for spins that can tilt. On 60 random magnets with small cells, in the DFT code but with smearing, older PAW data and coarser k-meshes, the spin–orbit part in its multicollinear form, which we trust less, differed from the projected form's by a median of 21%, and had the other sign for 6."}, "notes": ["These values belong to the calculated collinear order, which may well not be the real one, and another order would have others.", "The anisotropy field is 2K/M, the magnetic hardness is √(K/μ₀M²), and the bound on the energy product is for a coercivity as large as that field.", "With so heavy an element, second variation can be a third off a self-consistent result.", "The anisotropy is for 0 K, and includes the dipolar energy. We haven't tested the orbital moments against measurements.", "An element's sites are numbered as they come in the structure.", "The remaining notes are on the crystal's structure and ground state.", "Without a U, r²SCAN can turn an insulating sulfide or selenide with moments into a metal, as r²SCAN did GaV₄S₈ in our tests, though most such metals had no gap in HSE06 either.", "r²SCAN can give a metal moments that are too large, or that the real one lacks, and can choose the wrong order."], "structure": {"cell": {"a": 6.112, "b": 10.537, "c": 7.701, "beta": 104.97}, "sites": [["Tl", "4g", 0, 0.1651, 0], ["Mn", "4h", 0, 0.3322, 0.5], ["Cr", "2c", 0, 0, 0.5], ["S", "4i", 0.2794, 0, 0.3268], ["S", "8j", 0.2237, 0.1669, 0.6756]], "relaxed_in": "r²SCAN", "starting_structure": "a calculated one from the Alexandria database"}, "values": {"anisotropy_constant_MJ_per_m3": 0.24, "anisotropy_energy_meV_per_magnetic_atom": 0.12, "easy_axis": "[1 0 0.54]", "hard_axis": "[−0.65 0 1]", "direction_is_clear_of_the_k_point_error": true, "anisotropy_field_T": 1.2, "magnetic_hardness_parameter": 1.13, "bound_on_the_energy_product_kJ_per_m3": 47, "spin_magnetisation_T": 0.49, "orbital_moments_μB": {"spins along [1 0 0.54]": {"Tl": -0.022, "Mn": 0.002, "Cr": -0.02}, "spins along b": {"Tl": -0.019, "Mn": 0.002, "Cr": -0.023}}}, "ground_state": {"method": "r²SCAN", "program": "dft", "energy_above_hull_meV_per_atom": 5, "magnetic_order": "ferromagnetic"}, "notes_on_the_results": {"notes": ["Spin–orbit coupling is added to the collinear state by second variation. In r²SCAN the spin moments within atomic spheres are Mn 3.50, Cr 2.75, S1 −0.10, S2 −0.09 μB. The magnetic atoms are taken to be those of Mn and Cr.", "The easiest direction is [1 0 0.54]. Spins along b cost 0.119 meV per magnetic atom more, and along [−0.65 0 1], the hardest, 0.226. The barrier between the first two is K = 0.238 MJ/m³, to within about 0.054 from the k-points and how they are summed.", "In meV per magnetic atom, the energy along b less that along [1 0 0.54] is made of +0.090 from spin–orbit coupling in second variation with smearing, +0.054 from removing the smearing and −0.026 from the dipolar fields between the atoms (without a sample's shape). Half the change in each element's spin–orbit energy is Tl +0.083, Mn +0.013, Cr −0.016, S −0.002. That splits what two elements cause together equally between them, and would add up to the first part if second order were exact. The shares leave out what removing the smearing adds, so they are at best a rough guide to which element causes the anisotropy.", "Orbital moments are means over a site's atoms, projected on orthogonalised (Löwdin) atomic orbitals, in second variation, and positive where parallel to the atom's spin.", "The dipolar part is summed over the spin density of the run without spin–orbit coupling. It leaves out each atom's field on itself, taking an atom to be all the points that lie nearest to it. With touching spheres as the atoms, it would be −0.025 meV per magnetic atom, in place of −0.026.", "In its projected form, r²SCAN sees the spin density only along the direction that is being tested, so a tilt of the spins away from that direction has no exchange field. Symmetry lets the spins cant when they lie along some of these directions. The projected form leaves out the energy of that canting, which can exceed the whole anisotropy, and reverse its sign.", "The finest k-mesh has 4,860 points. The directions' energies are summed on it by tetrahedra, which have no smearing but converge more slowly with the k-mesh. The density, the spin and orbital moments and the elements' shares have a Gaussian smearing of 0.1 eV. The PAW data and the cutoff, of 528 eV, are the defaults of the DFT code."]}, "run_times": {"this_property": ["r²SCAN single point (11 atoms, 180 k-points, spin-polarised): 21 s on 8 vCPUs (Intel Xeon).", "NumPy and SciPy, dipolar sum over the spin density: 6 s on 8 vCPUs (Intel Xeon).", "r²SCAN single point with force-theorem magnetic anisotropy, continued from the converged state, 2 runs (11 atoms, 180 k-points, spin-polarised): 3.5 min (1,440-point k-mesh for the non-self-consistent bands) and 8.1 min (4,860-point k-mesh for the non-self-consistent bands) on 8 vCPUs (Intel Xeon).", "Together these used 96 vCPU-minutes."]}}